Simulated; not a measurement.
{"formula": "La2MgPtO6", "space_group": "P2_1/c", "property": "refractive index and optical absorption", "method": {"name": "r²SCAN by independent particles, moved to HSE06's gap, without excitons, local fields, phonons or spin–orbit coupling", "program": "dft", "known_error": "In our tests on 54 crystals with direct gaps over 1.2 eV, it missed the refractive index measured below the gap by 3% on average, while Abbe numbers were about a quarter too high, and absorption near the edge was often only half the measured."}, "notes": ["If p, d or f levels of Pt form a band edge, spin–orbit coupling mixes them, which can brighten a weak or forbidden transition, though not one that parity forbids, and can shrink the spread between polarisations. r²SCAN misplaces the f levels of La, so the transitions from or to them are unreliable.", "If this gap lies between the filled and the empty d levels of Pt, excitations within that shell can absorb light far below it.", "The onsets share the error of HSE06's gap. We have no test on such crystals, and in our tests on nine compounds of Pd, Pt or Ir without moments, none an oxide, fluoride or chloride, HSE06 missed the measured gap by 0.3 eV on average, either way.", "Coordinates of k are in the reciprocal axes of the conventional cell.", "The remaining notes are on the crystal's structure and ground state.", "In our tests on compounds of Rh, Ir, Pd, Pt or Au with oxygen or a halogen, the gap in r²SCAN was typically 30 to 50% narrower than HSE06's, which may itself be too wide."], "caution": "Some of these results are doubtful; see the notes after them.", "values": {"refractive_index_at_long_wavelengths": 2.17, "electronic_permittivity": 4.72, "refractive_index_at_589_nm": 2.23, "refractive_index_at_589_nm_by_polarisation": {"at 58° from c": 2.22, "along b": 2.23, "at 23° from a": 2.24}, "birefringence_at_long_wavelengths": 0.023, "birefringence_at_589_nm": 0.025, "abbe_number": 30, "onset_of_direct_absorption_at_1_per_μm_eV": 4.18, "onset_above_band_gap_eV": 0.28, "onset_of_direct_absorption_at_10_per_μm_eV": 4.45, "direct_absorption_at_589_nm_per_μm": 0, "efficiency_of_an_ideal_solar_cell_0.5_μm_thick_by_direct_absorption_percent": 0.0}, "structure": {"cell": {"a": 5.589, "b": 5.642, "c": 9.692, "beta": 125.23}, "sites": [["La", "4e", 0.2589, 0.0414, 0.7498], ["Mg", "2a", 0, 0, 0], ["Pt", "2d", 0.5, 0, 0.5], ["O", "4e", 0.1695, 0.0187, 0.2519], ["O", "4e", 0.2567, 0.7087, 0.0443], ["O", "4e", 0.3372, 0.2129, 0.0446]], "relaxed_in": "r²SCAN", "starting_structure": "a calculated one from the Open Quantum Materials Database"}, "ground_state": {"method": "r²SCAN", "program": "dft", "energy_above_hull_meV_per_atom": 0, "magnetic_order": "none"}, "notes_on_the_results": {"notes": ["Every transition is moved up by 1.30 eV, which makes the least direct gap 3.90 eV, as in HSE06. That is also its band gap.", "The transition across r²SCAN's least direct gap, at the zone-boundary point k = (0.5, 0.5, −0.5), is forbidden or nearly so: its Kane energy 2|p|²/m is under 0.01 eV. The first transition at that point whose mean Kane energy is 1 eV or more lies 1.86 eV higher.", "Some polarisation reaches 1 per μm at 4.13 eV, and at 4.26 eV all of them do, a spread of 0.13 eV. The first polarisation lies along b and the last at 61° from c, 90° apart.", "Up to 11 eV, the mean ε₂, smoothed, has peaks of 1.5 at 4.8 eV, 6.4 at 6.3 eV, 7.1 at 8.0 eV and 5.1 at 9.5 eV.", "Spin–orbit coupling, which is left out, narrows the least direct gap by 0.08 eV, and may move the onsets by as much."]}, "run_times": {"this_property": ["HSE06 single point with band energies (20 atoms, 32 k-points, bands at 1 k-point): 24 s on 16 vCPUs (AMD EPYC).", "r²SCAN single point with independent-particle optics, 2 runs (20 atoms, 72 k-points): 30 s (1 k-point for the optics, 89 empty bands) and 8.7 min (114 empty bands) on 4 vCPUs (AMD EPYC).", "Together these used 43 vCPU-minutes."]}}